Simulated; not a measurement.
{"reaction": "[In(H₂O)₆]³⁺ + C₃H₃NS ⇌ [In(C₃H₃NS)(H₂O)₅]³⁺ + H₂O", "what": "Binding of C₃H₃NS, to give In(III) with 1 × thiazole, at a net charge of +3", "ligand": {"name": "thiazole", "as_a_neutral_molecule": "C₃H₃NS", "SMILES_without_its_movable_protons,_and_with_its_donors_numbered": "c1c[n:1]cs1"}, "about": "An equilibrium in water at 25 °C and infinite dilution, of the sort that decides what wet etches, cleans and polishes dissolve and keep in solution. A complex here has one central atom, and is given in its lowest form found, with whatever number of bound waters that has. Ions and ligands are crossed to fill series, so many of these species would really precipitate, polymerise or react further, or form too slowly to be seen, and none of that is considered.", "series": ["Binding of C₃H₃NS, to give M(III) with 1 × thiazole, at a net charge of +3", "Binding of L, with a charge of 0, to give In(III) with 1 × L, at a net charge of +3", "Binding of C₃H₃NS, to give In(III) with n × thiazole, at a net charge of +3"], "method": {"solvent": "There are two models of the water, both inside a continuum. The fuller one gives each solute 12 explicit outer waters, beyond any that are bound to its centre. The other has no outer waters. The continuum has no hydrogen bonds, and hydrates small or highly charged ions too weakly, so without outer waters a reaction that neutralises charge is often too favourable by many powers of ten.", "structures": "The learned potential OrbMol-v2, with a cheap continuum and corrections from DFT, searched the number of bound waters, the donors, the protons' places, the shape and the conformation. The lowest forms were then relaxed in B3LYP-D4 by PySCF, in C-PCM water with SMD's radii, with def2-SVP on H to F, def2-TZVP on heavier atoms (less the main groups' f functions), and diffuse functions on N, chalcogens and halogens. They were ranked by their free energy in ωB97M-V, the main method, less 8 kJ/mol for each bound water, which is our estimate of its gain from outer waters. The lowest was given outer waters, as were any close second and any likely form with one or two more bound waters, which may last only among outer ones. The lowest of those was then taken, by that method and the potential's vibrations, or by DFT's own where those were in doubt. It's used in every method. The model with no outer waters uses the form from which that cluster was begun, which needn't be its own lowest. Except under its clusters, a species is described below as it is with no outer waters.", "outer_waters": "The learned potential searched about 250 arrangements of the outer waters on that form, and B3LYP-D4 relaxed the whole of the likeliest cluster in which the solute keeps its protons and ligands. Its vibrations are from one-sided differences of DFT's forces, less the potential's estimate of their anharmonic error. A solute X has the chemical potential of X(H₂O)₁₂, less that of (H₂O)₁₂ at a twelfth of the liquid's concentration. One minimum so stands for the liquid's many arrangements. Bound waters may come off as it relaxes, which leaves more than 12 outer ones, and those further ones are subtracted at water's own chemical potential. The solute's conformation isn't searched again among the waters, so it may keep an inner hydrogen bond that they would really open. A free ligand, or an ion with only water's ligands, usually has the mean of two or three independent searches. Any CCSD(T) value with outer waters is ωB97M-V's, plus what CCSD(T) changes in the reaction without them, in which each proton is for this counted as H₃O⁺ less H₂O. There is none if a species has another form among the waters.", "free_energies": "All methods share the terms for nuclear motion: a rigid rotor with B3LYP-D4's unscaled harmonic vibrations, from differences of its forces, with Grimme's free-rotor entropy for modes under about 100 cm⁻¹. Small imaginary wavenumbers, which waters' nearly free turns often give, count as real. The terms include the spin's multiplicity and the symmetry number, which for a complex and its clusters is that of its donors on the nearest ideal polyhedron, halved if it's chiral and its ligand isn't. A linear complex has the whole molecule's, if that is larger. Other forms, conformers and orbital degeneracy aren't counted. Solutes are at 1 mol/L, and water is the pure liquid.", "energies": "Final energies are single points by PySCF, in the def2-TZVPD basis with density fitting, in SMD's continuum of water at 25 °C, with SMD18's radii for Br and I and at least 2 Å for each metal. Elements past Kr have def2's scalar-relativistic core potentials, and there is no other relativity, no spin–orbit coupling and no counterpoise correction. The second continuum is C-PCM, with 1.2 times the van der Waals radii (1.32 Å for H, and at least 2.4 Å for metals) and no surface tensions. The values in a vacuum are on the same structures. There most ions with two or more negative charges don't bind their last electrons, which only the basis holds in. CCSD(T) is a composite estimate of its basis limit in a vacuum, with ωB97M-V's solvation energy added: Hartree–Fock in quadruple zeta, MP2's correlation extrapolated from triple and quadruple zeta (both by PySCF), and Psi4's DLPNO-CCSD(T) less its local MP2 in triple zeta, with its normal cut-offs, but for a tight one on pairs and looser ones on triples. The bases are jun-cc-pV(n+d)Z for H, B to F and Al to Cl, cc-pwCVnZ for the d block, and aug-cc-pwCVnZ less its highest diffuse shell for the heavier p block, with core potentials from Cu on. The d block's outer cores and the heavier p block's d shells are correlated, and other cores are frozen. On 14 small reactions of ours, the local approximation was 0.014 eV (0.6% of their mean size) from canonical CCSD(T) on average, and at most 0.04 eV (3%), and bound every complex a little too weakly.", "water": "With outer waters, a water molecule's chemical potential is the step from (H₂O)₁₂ to (H₂O)₁₃, by the means of about 16 searches of each. Without them, it's that of one molecule in the continuum, at 55.34 mol/L.", "properties": "Charges, spins and Wiberg's bond orders are of ωB97M-V's orbitals in SMD, in intrinsic atomic orbitals that are built on the free atoms' Hartree–Fock orbitals. The frontier levels are that calculation's too, where the lowest empty one is often a diffuse state, and the dipole is about the centre of mass.", "tests": "Of 464 species that were searched again with twice the starts, 13 came out over 14 kJ/mol lower with outer waters, which is 2.5 powers of ten in a constant, and 13 as much higher. The largest fall was 25 kJ/mol. Of 925 searches of outer waters on ions that had several, 1 ended over 25 kJ/mol above their middle one, or the lower of two. Such a stray is left out, but wouldn't be noticed in a complex with a ligand, which nearly always has only one. In 189 reactions with no outer waters, ωB97M-V/def2-QZVPPD was 2.9 kJ/mol from the main method on average (4.2% of their free energies' mean size). In 189 reactions with no outer waters, ωB97M-V by Psi4 was 0.9 kJ/mol from the main method on average (1.3% of their free energies' mean size).", "runs": "The runs below include those on rival forms, whose warnings needn't apply to the forms that are used."}, "results": [{"model": "with 12 outer waters", "equation": "[In(H₂O)₆]³⁺ + C₃H₃NS ⇌ [In(C₃H₃NS)(H₂O)₅]³⁺ + H₂O", "known_error": "Against 553 binding constants that were measured, or follow from measured constants, ωB97M-V's values with 12 outer waters were 2.5 powers of ten off on average (50% of their mean size), with a mean error of +1.8. The other methods' average misses were: PBE0-D3(BJ) 3.3, r²SCAN-D4 2.9, CCSD(T) 2.5 (on 131). Between like-charged cases that differ only in the ion or the ligand, the 2741 changes were off by 67% of their measured mean size, and 92% of the 1754 of a power of ten or more had the right sign. Within one oxidation state, the 2708 changes were off by 67% of their measured mean size, and 92% of the 1736 of a power of ten or more had the right sign. The check of ωB97M-V, whose marks were 2 powers of ten, 50% and 85%, was missed. For the 270 with a ligand that we class, like this one, as binding by one donor, the mean error was +0.3, with a standard deviation of 1.9. For the 17 with this ion, the mean error was +0.4, with a standard deviation of 2.4. Too few have this case's charges or this ligand to give an error for those.", "scatter": "Independent searches of one solute's outer waters scatter by about 6 kJ/mol, which here is a standard deviation of about 1.4 in the value.", "log₁₀ K of binding": {"ωB97M-V": 1.6, "PBE0-D3(BJ)": 2.4, "r²SCAN-D4": 1.5, "CCSD(T)": 1.6}, "agreement": "The 4 methods agree in sign, and span 0.9, or 56% of ωB97M-V's value. They share the structures and the model of the water, whose errors aren't in that spread."}, {"model": "with no outer waters", "equation": "[In(H₂O)₆]³⁺ + C₃H₃NS ⇌ [In(C₃H₃NS)(H₂O)₅]³⁺ + H₂O", "known_error": "Against 553 binding constants that were measured, or follow from measured constants, ωB97M-V's values with no outer waters were 9.3 powers of ten off on average (185% of their mean size), with a mean error of +9.3. The other methods' average misses were: PBE0-D3(BJ) 10.0, r²SCAN-D4 10.1, LC-ωPBE-D3(BJ) 10.4, CCSD(T) 9.1 (on 188). Between like-charged cases that differ only in the ion or the ligand, the 2741 changes were off by 121% of their measured mean size, and 93% of the 1754 of a power of ten or more had the right sign. Within one oxidation state, the 2708 changes were off by 120% of their measured mean size, and 93% of the 1736 of a power of ten or more had the right sign. The check of ωB97M-V, whose marks were 2 powers of ten, 50% and 85%, was missed. For the 270 with a ligand that we class, like this one, as binding by one donor, the mean error was +6.9, with a standard deviation of 5.1. For the 17 with this ion, the mean error was +11.2, with a standard deviation of 5.1. Too few have this case's charges or this ligand to give an error for those.", "log₁₀ K of binding": {"ωB97M-V": 2.1, "PBE0-D3(BJ)": 2.5, "r²SCAN-D4": 1.5, "LC-ωPBE-D3(BJ)": 3.4, "CCSD(T)": 2.0}, "agreement": "The 5 methods agree in sign, and span 1.9, or 90% of ωB97M-V's value. They share the structures and the model of the water, whose errors aren't in that spread.", "in_another_continuum": {"ωB97M-V in C-PCM": 5.0}}], "free_energy's_parts_kJ_per_mol": {"ωB97M-V energy in a vacuum": -190.0, "ωB97M-V SMD solvation": 159.7, "B3LYP-D4 nuclear motion, with spin and symmetry": 18.4, "total with no outer waters": -11.9, "ωB97M-V change to the model with outer waters": 2.5, "total with 12 outer waters": -9.4}, "species": [{"species": "[In(H₂O)₆]³⁺", "spin": "singlet", "coordination_number": 6, "shape": "octahedral", "bonds_to_the_centre": [{"donor": "H₂O", "B3LYP-D4_lengths_Å": [2.191, 2.192, 2.193, 2.193, 2.197, 2.199], "ωB97M-V_bond_orders": [0.33, 0.33, 0.33, 0.33, 0.33, 0.33]}], "ωB97M-V_charges_e": {"In": 1.79, "H₂O, on average": 0.2}, "most_positive_proton": {"on": "O", "ωB97M-V_charge_e": 0.451, "B3LYP-D4_bond_length_Å": 0.974}, "ωB97M-V_levels_eV": {"highest filled": -13.05, "lowest empty": -0.287}, "ωB97M-V_dipole_D": 6.04, "ωB97M-V_SMD_solvation_energy_kJ_per_mol": -1974.4, "CCSD_T1_diagnostic": 0.0109, "B3LYP-D4_zero_point_energy_kJ_per_mol": 389.9, "symmetry_number": 24, "searched": {"relaxations by the learned potential": 264, "constitutions ranked by DFT": 9, "forms that DFT began to relax": 6}, "other_forms": [{"form": "[In(H₂O)₇]³⁺", "spin": "singlet", "shape": "capped trigonal prismatic", "donors": {"H₂O": 7}, "free_energy_above_it_with_no_outer_waters_kJ_per_mol": {"ωB97M-V": 15.3, "PBE0-D3(BJ)": 21.7, "r²SCAN-D4": 11.4, "LC-ωPBE-D3(BJ)": 23.9}}, {"form": "[In(H₂O)₈]³⁺", "spin": "singlet", "shape": "square antiprismatic", "donors": {"H₂O": 8}, "free_energy_above_it_with_no_outer_waters_kJ_per_mol": {"ωB97M-V": 23.5, "PBE0-D3(BJ)": 35.5, "r²SCAN-D4": 18.6, "LC-ωPBE-D3(BJ)": 40.1}}], "forms_compared_with_outer_waters": {"about": "Each is from its own search, and as DFT left it. Their free energies are by ωB97M-V and the learned potential's vibrations, and are unsure by about 10 kJ/mol. ", "forms": [{"form": "[In(H₂O)₆]³⁺", "spin": "singlet", "shape": "octahedral", "donors": {"H₂O": 6}, "free_energy_kJ_per_mol": 0}, {"form": "[In(H₂O)₈]³⁺", "spin": "singlet", "shape": "dodecahedral", "donors": {"H₂O": 8}}]}, "its_clusters_with_outer_waters": [{"hydrogen_bonds_given_to_the_outer_waters": 12, "hydrogen_bonds_taken_from_them": 3, "ωB97M-V_charge_on_them_e": 0.91, "B3LYP-D4_bonds_to_the_centre_Å": {"H₂O": [2.196, 2.199, 2.2, 2.203, 2.204, 2.215]}, "ωB97M-V_chemical_potential_less_that_with_no_outer_waters_kJ_per_mol": -68.6}, {"hydrogen_bonds_given_to_the_outer_waters": 12, "hydrogen_bonds_taken_from_them": 2, "ωB97M-V_charge_on_them_e": 0.98, "B3LYP-D4_bonds_to_the_centre_Å": {"H₂O": [2.168, 2.185, 2.198, 2.198, 2.219, 2.233]}, "ωB97M-V_chemical_potential_less_that_with_no_outer_waters_kJ_per_mol": -74.7}]}, {"species": "C₃H₃NS", "spin": "singlet", "ωB97M-V_most_negative_donor's_charge_e": -0.42, "ωB97M-V_levels_eV": {"highest filled": -9.382, "lowest empty": 1.013}, "ωB97M-V_dipole_D": 2.37, "ωB97M-V_SMD_solvation_energy_kJ_per_mol": -18.1, "CCSD_T1_diagnostic": 0.0145, "B3LYP-D4_zero_point_energy_kJ_per_mol": 144.3, "symmetry_number": 1, "searched": {"relaxations by the learned potential": 88, "constitutions ranked by DFT": 1, "forms that DFT began to relax": 1}, "its_clusters_with_outer_waters": [{"hydrogen_bonds_given_to_the_outer_waters": 0, "hydrogen_bonds_taken_from_them": 2, "ωB97M-V_charge_on_them_e": -0.11, "ωB97M-V_chemical_potential_less_that_with_no_outer_waters_kJ_per_mol": 28.2}, {"hydrogen_bonds_given_to_the_outer_waters": 0, "hydrogen_bonds_taken_from_them": 1, "ωB97M-V_charge_on_them_e": -0.1, "ωB97M-V_chemical_potential_less_that_with_no_outer_waters_kJ_per_mol": 24.1}, {"hydrogen_bonds_given_to_the_outer_waters": 0, "hydrogen_bonds_taken_from_them": 1, "ωB97M-V_charge_on_them_e": -0.09, "ωB97M-V_chemical_potential_less_that_with_no_outer_waters_kJ_per_mol": 25.8}]}, {"species": "[In(C₃H₃NS)(H₂O)₅]³⁺", "spin": "singlet", "coordination_number": 6, "shape": "octahedral", "opposite_each_other": ["H₂O and H₂O", "H₂O and H₂O", "H₂O and ring N of C₃H₃NS"], "bonds_to_the_centre": [{"donor": "ring N of C₃H₃NS", "B3LYP-D4_lengths_Å": [2.193], "ωB97M-V_bond_orders": [0.41]}, {"donor": "H₂O", "B3LYP-D4_lengths_Å": [2.21, 2.21, 2.212, 2.215, 2.216], "ωB97M-V_bond_orders": [0.31, 0.32, 0.32, 0.31, 0.32]}], "ωB97M-V_charges_e": {"In": 1.71, "C₃H₃NS": 0.31, "H₂O, on average": 0.2}, "most_positive_proton": {"on": "O", "ωB97M-V_charge_e": 0.449, "B3LYP-D4_bond_length_Å": 0.974}, "ωB97M-V_levels_eV": {"highest filled": -10.181, "lowest empty": -0.151}, "ωB97M-V_dipole_D": 14.84, "ωB97M-V_SMD_solvation_energy_kJ_per_mol": -1802.0, "CCSD_T1_diagnostic": 0.0126, "B3LYP-D4_zero_point_energy_kJ_per_mol": 475.8, "symmetry_number": 4, "searched": {"relaxations by the learned potential": 132, "constitutions ranked by DFT": 4, "forms that DFT began to relax": 6}, "other_forms": [{"form": "[In(C₃H₃NS)(H₂O)₆]³⁺", "spin": "singlet", "shape": "pentagonal bipyramidal", "donors": {"ring N of C₃H₃NS": 1, "H₂O": 6}, "free_energy_above_it_with_no_outer_waters_kJ_per_mol": {"ωB97M-V": 15.9, "PBE0-D3(BJ)": 22.0, "r²SCAN-D4": 13.7, "LC-ωPBE-D3(BJ)": 24.2}}], "B3LYP-D4_harmonic_wavenumbers_cm⁻¹": "69i 22 54 62 83 86 96 106 110 125 127 132 136 139 159 169 185 206 314 330 366 369 382 456 469 473 484 487 498 624 647 664 672 676 681 704 743 804 828 892 920 936 1082 1133 1261 1364 1438 1560 1578 1578 1583 1585 1594 3252 3254 3270 3713 3716 3717 3718 3721 3788 3789 3790 3791 3793", "B3LYP-D4_atoms_Å": "In 0.000 0.000 0.000; C 1.276 -2.885 -3.064; C 1.369 -2.095 -1.956; N 0.230 -1.355 -1.709; C -0.721 -1.567 -2.603; S -0.268 -2.686 -3.796; H 2.023 -3.560 -3.479; H 2.225 -2.011 -1.287; H -1.695 -1.077 -2.583; O -0.264 1.355 1.726; O 1.208 -1.293 1.323; O -1.808 -1.038 0.738; O 1.864 1.084 -0.513; O -1.269 1.402 -1.154; H -0.295 2.304 1.508; H -2.065 1.716 -0.690; H 1.952 1.967 -0.111; H 2.043 -0.904 1.639; H -2.342 -1.491 0.062; H -0.811 2.198 -1.479; H 0.743 -1.620 2.114; H 0.406 1.258 2.426; H -2.426 -0.478 1.242; H 2.043 1.198 -1.463", "forms_compared_with_outer_waters": {"about": "Each is from its own search, and as DFT left it. Their free energies are by ωB97M-V and the learned potential's vibrations, and are unsure by about 10 kJ/mol. ", "forms": [{"form": "[In(C₃H₃NS)(H₂O)₅]³⁺", "spin": "singlet", "shape": "octahedral", "donors": {"ring N of C₃H₃NS": 1, "H₂O": 5}, "free_energy_kJ_per_mol": 0}, {"form": "[In(C₃H₃NS)(H₂O)₆]³⁺", "spin": "singlet", "shape": "pentagonal bipyramidal", "donors": {"ring N of C₃H₃NS": 1, "H₂O": 6}, "free_energy_kJ_per_mol": 25}]}, "its_clusters_with_outer_waters": [{"hydrogen_bonds_given_to_the_outer_waters": 10, "hydrogen_bonds_taken_from_them": 1, "ωB97M-V_charge_on_them_e": 0.76, "B3LYP-D4_bonds_to_the_centre_Å": {"ring N of C₃H₃NS": [2.216], "H₂O": [2.204, 2.212, 2.213, 2.216, 2.219]}, "ωB97M-V_chemical_potential_less_that_with_no_outer_waters_kJ_per_mol": -52.1}], "the_first_cluster's_B3LYP-D4_atoms_Å": "In 0.000 0.000 0.000; C 0.881 -2.643 -3.433; C 1.115 -1.915 -2.302; N -0.004 -1.271 -1.815; C -1.077 -1.494 -2.549; S -0.775 -2.507 -3.882; H 1.583 -3.239 -4.014; H 2.067 -1.811 -1.784; H -2.060 -1.075 -2.331; O -0.138 1.203 1.856; O 1.328 -1.378 1.109; O -1.784 -1.068 0.732; O 1.879 0.950 -0.680; O -1.140 1.620 -1.001; H -0.912 1.827 1.740; H -1.704 2.062 -0.311; H 2.549 0.903 0.048; H 2.066 -0.850 1.500; H -2.515 -0.501 1.099; H -0.484 2.323 -1.256; H 0.819 -1.814 1.840; H 0.661 1.770 2.094; H -1.497 -1.658 1.477; H 1.716 1.906 -0.899; O 3.230 0.521 1.616; H 2.905 1.340 2.063; H 4.181 0.464 1.786; O -3.807 0.417 1.788; H -4.006 0.094 2.682; H -4.636 0.308 1.295; O -0.810 -0.043 4.215; H -0.102 0.091 4.865; H -0.497 0.408 3.393; O -1.211 4.183 4.773; H -1.755 3.359 4.800; H -0.290 3.890 4.942; O -2.264 2.640 1.196; H -2.209 3.546 1.585; H -3.009 2.139 1.582; O 0.904 3.374 -1.270; H 0.908 3.974 -0.480; H 1.153 3.914 -2.035; O 0.940 4.791 1.040; H 1.390 5.649 1.030; H 0.054 4.953 1.458; O 1.903 2.705 2.535; H 1.688 3.521 2.019; H 1.798 2.943 3.486; O -1.496 5.006 2.247; H -1.972 5.850 2.232; H -1.384 4.765 3.212; O -0.552 -2.342 2.782; H -0.675 -3.207 3.203; H -0.675 -1.654 3.482; O -2.757 1.882 4.758; H -2.117 1.153 4.585; H -3.290 1.936 3.949; O 1.461 3.351 5.179; H 1.545 2.608 5.798; H 2.033 4.046 5.543"}], "run_times": ["a search by a learned potential (OrbMol-v2, with a cheap continuum), with single points by B3LYP-D4 in C-PCM water in PySCF, 3 runs (3 to 25 atoms): 18 to 179 s each on 8 vCPUs (AMD EPYC, Intel Xeon).", "relaxation of the likeliest forms by B3LYP-D4 in C-PCM water, in PySCF, 4 runs (19 to 27 atoms): 99 to 878 s each on 8 vCPUs (AMD EPYC, Intel Xeon).", "a search by a learned potential (OrbMol-v2, with a cheap continuum), with single points and forces by B3LYP-D4 in C-PCM water in PySCF, 2 runs (25 to 27 atoms): 345 to 411 s each on 8 vCPUs (AMD EPYC, Intel Xeon).", "relaxation of the likeliest forms by B3LYP-D4 in C-PCM water, in PySCF, 2 runs (3 to 8 atoms): 17 to 32 s each on 4 vCPUs (AMD EPYC).", "vibrations by B3LYP-D4 in C-PCM water, in PySCF, 2 runs (3 to 8 atoms): 5 to 63 s each on 4 vCPUs (AMD EPYC).", "def2-TZVPD single points in PySCF, in four functionals in SMD water, and in ωB97M-V also in C-PCM and a vacuum, 9 runs (3 to 25 atoms): 11 to 1,039 s each on 4 vCPUs (AMD EPYC, Intel Xeon).", "vibrations by B3LYP-D4 in C-PCM water, in PySCF, 5 runs (19 to 27 atoms): 238 to 1,046 s each on 16 vCPUs (AMD EPYC, Intel Xeon).", "a search of outer waters by a learned potential (OrbMol-v2, with a cheap continuum), 9 runs (44 to 63 atoms): 746 to 1,433 s each on 32 vCPUs (AMD EPYC, Intel Xeon).", "relaxation with outer waters by B3LYP-D4 in C-PCM water, in PySCF, 8 runs (44 to 61 atoms): 429 to 2,356 s each on 16 vCPUs (AMD EPYC, Intel Xeon).", "def2-TZVPD single points in PySCF, in three functionals in SMD water, 5 runs (44 to 55 atoms): 458 to 1,727 s each on 16 vCPUs (AMD EPYC, Intel Xeon).", "def2-TZVPD single points in PySCF, in three functionals in SMD water, 4 runs (60 to 63 atoms): 846 to 1,594 s each on 32 vCPUs (AMD EPYC, Intel Xeon).", "vibrations with outer waters by B3LYP-D4 in C-PCM water, in PySCF, 10 runs (44 to 60 atoms): 1,244 to 2,654 s each on 32 vCPUs (AMD EPYC, Intel Xeon).", "def2-TZVPD single points in PySCF, in four functionals in SMD water, and in ωB97M-V also in C-PCM and a vacuum (27 atoms): 635 s on 8 vCPUs (AMD EPYC).", "relaxation with outer waters by B3LYP-D4 in C-PCM water, in PySCF (63 atoms): 988 s on 32 vCPUs (AMD EPYC)."]}